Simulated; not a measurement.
{"formula": "Co2O(PO4)", "space_group": "I4_1/amd", "property": "Bader charges", "method": {"name": "r²SCAN+U (U = 2.3 eV on Co), with Bader's analysis of the density", "program": "our DFT code", "known_error": "In our tests on over 100 crystals, our DFT code's and VASP's mean charges of an element differed by 0.01 e in the median, and by about 0.3 e at most, in perchlorates, where our DFT code's match a calculation with all the electrons."}, "notes": ["Sites are numbered by element in the order of the structure's list, and are given only where an element's atoms differ by 0.05 e or more.", "A Bader charge is not an oxidation state: in a salt it's usually smaller, and in an alloy it also counts how the atoms share the space.", "Our own script averages the atoms' charges, and gives any maximum of the density on a bond between two like atoms of a non-metal or metalloid to those atoms.", "Electrons between the atoms, as in an electride, count as an atom's unless the density has a maximum there.", "The remaining notes are on the crystal's structure and ground state.", "A real form can lie above another if it is made at high pressure or temperature. DFT can also misrank two forms, as r²SCAN puts rutile above anatase, and hcp Co above bcc.", "r²SCAN+U can choose the wrong magnetic order, or give one to a crystal that really has none."], "caution": "The crystal's structure or ground state is in some doubt; see the notes after the results.", "structure": {"origin_choice": 2, "cell": {"a": 5.371, "c": 12.039}, "sites": [["Co", "8c", 0, 0, 0], ["P", "4b", 0, 0.25, 0.375], ["O", "4a", 0, 0.75, 0.125], ["O", "16h", 0, 0.0098, 0.3059]], "relaxed_in": "r²SCAN+U (U = 2.3 eV on Co)", "starting_structure": "a calculated one from the Materials Project"}, "values": {"mean_charges_e": {"Co": 1.58, "P": 3.9, "O": -1.41}, "charges_of_unlike_sites_e": {"O1": -1.06, "O2": -1.5}, "mean_basin_volumes_Å3": {"Co": 8.5, "P": 2.8, "O": 13.4}}, "ground_state": {"method": "r²SCAN+U", "program": "our DFT code", "energy_above_hull_meV_per_atom": 43, "magnetic_order": "antiferromagnetic"}, "notes_on_the_results": {"notes": ["The remaining notes are on the crystal's structure and ground state.", "Another structure of this formula, one from the Materials Project in space group C2/c, lies 23 meV per atom below the crystal.", "The crystal comes out as a metal with its U, which suits insulators: a U favours moments, and an order of charges or orbitals that would open a gap can be missed."]}, "run_times": {"this_property": ["Our DFT code, r²SCAN+U single point with Bader charges (16 atoms, 512 k-points, spin-polarised): 40 s on 16 vCPUs (AMD EPYC)."]}}